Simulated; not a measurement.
{"formula": "Y2S3", "space_group": "Pnma", "property": "electric field gradients and quadrupole couplings", "method": {"name": "r²SCAN", "program": "dft", "known_error": "In our tests on 74 crystals, 83 quadrupole couplings of various elements lay typically 10% from the measured ones, and within 25% four times in five, though small ones can be far off."}, "notes": ["The gradients are for atoms at rest. Vzz is the tensor's principal value of largest size. A coupling is the size of eQVzz/h, for the isotope's tabulated quadrupole moment Q (Stone, IAEA, INDC(NDS)-0833, 2021). A site's number counts its element's sites in the structure's order.", "The remaining notes are on the crystal's structure and ground state.", "A real form can lie above another if it is made at high pressure or temperature. DFT can also misrank two forms, as r²SCAN puts rutile above anatase, and hcp Co above bcc."], "caution": "The crystal's structure or ground state is in some doubt; see the notes after the results.", "values": {"sites": {"Y1": {"Vzz_1e21_V_per_m2": 3.04, "asymmetry": 0.33}, "Y2": {"Vzz_1e21_V_per_m2": -3.06, "asymmetry": 0.12}, "S1": {"Vzz_1e21_V_per_m2": -3.07, "asymmetry": 0.41, "Vzz_axis": "towards a neighbouring Y", "isotope": "33S", "quadrupole_coupling_size_MHz": 5.15, "highest_NQR_line_MHz": 2.65}, "S2": {"Vzz_1e21_V_per_m2": 1.91, "asymmetry": 0.25, "Vzz_axis": "at 54° to its shortest bond (to Y)", "isotope": "33S", "quadrupole_coupling_size_MHz": 3.21, "highest_NQR_line_MHz": 1.62}, "S3": {"Vzz_1e21_V_per_m2": -2.52, "asymmetry": 0.14, "Vzz_axis": "towards a neighbouring Y", "isotope": "33S", "quadrupole_coupling_size_MHz": 4.23, "highest_NQR_line_MHz": 2.12}}}, "structure": {"cell": {"a": 10.638, "b": 3.872, "c": 10.512}, "sites": [["Y", "4c", 0.0099, 0.25, 0.1869], ["Y", "4c", 0.1916, 0.25, 0.5046], ["S", "4c", 0.1188, 0.25, 0.9445], ["S", "4c", 0.273, 0.25, 0.1949], ["S", "4c", 0.4535, 0.25, 0.8729]], "relaxed_in": "r²SCAN", "starting_structure": "a calculated one from the Materials Project"}, "ground_state": {"method": "r²SCAN", "program": "dft", "energy_above_hull_meV_per_atom": 17, "magnetic_order": "none"}, "notes_on_the_results": {"notes": ["By Löwdin's projections, S1's p orbital along the axis of Vzz holds 1.63 electrons, and the two across it 1.58 each on average; S2's p orbital along the axis of Vzz holds 1.58 electrons, and the two across it 1.61 each on average; S3's p orbital along the axis of Vzz holds 1.64 electrons, and the two across it 1.59 each on average. These counts move charge from anions to cations, so they compare only between sites with like neighbours, and to about 0.03 electron. In our tests an imbalance of under 0.2 electron followed the gradient poorly.", "The remaining notes are on the crystal's structure and ground state.", "The crystal lies 17 meV per atom above another structure of this formula, one built by analogy with a form of Tm₂S₃, in space group Ia-3.", "Another structure of this formula, a measured one (COD 4030479) in space group P2_1/m, lies 7 meV per atom below the crystal.", "At its size, the gap in r²SCAN is typically 20 to 40% too narrow, by our tests, and can be under half the real one."]}, "run_times": {"this_property": ["r²SCAN single point with electric field gradients (20 atoms, 90 k-points): 11 s on 4 vCPUs (AMD EPYC).", "r²SCAN single point (20 atoms, 90 k-points): 16 s on 4 vCPUs (AMD EPYC).", "Together these used 1.8 vCPU-minutes."]}}